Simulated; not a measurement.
{"formula": "Na3Cr3TiSe8", "space_group": "R-3m", "property": "effective masses", "method": {"name": "r²SCAN without spin–orbit coupling or phonons, as the bare bands' conductivity masses, averaged over each edge's carriers at 300 K", "program": "The DFT code and BoltzTraP2 26.3.1", "known_error": "We have no test on magnets, whose masses depend strongly on the functional."}, "notes": ["A carrier's mass is the harmonic mean over directions.", "The distance to the next band is the least at one k-point, among the states within 0.1 eV of the edge.", "A density-of-states mass is that of one band with both spins which would hold as many carriers.", "Spin–orbit coupling splits a degenerate valence top, and can make the holes' density-of-states mass lighter.", "The moments are held in their order, which a real crystal may have lost at 300 K. Another order, even of nearly the same energy, can halve or double a heavy mass.", "Coordinates of k are in the reciprocal axes of the conventional cell.", "The remaining notes are on the crystal's structure and ground state.", "r²SCAN can choose the wrong magnetic order, or give one to a crystal that really has none."], "caution": "Some of these results are doubtful; see the notes after them.", "structure": {"cell": {"a": 7.405, "c": 20.745}, "sites": [["Na", "9d", 0.5, 0, 0.5], ["Cr", "9e", 0.5, 0, 0], ["Ti", "3a", 0, 0, 0], ["Se", "6c", 0, 0, 0.2664], ["Se", "18h", 0.165, 0.835, 0.5982]], "relaxed_in": "r²SCAN", "starting_structure": "a calculated one from the Alexandria database"}, "values": {"electron_mass_mₑ": 0.88, "electron_masses_by_direction_mₑ": {"in the ab plane": 0.59, "along c": 32}, "electron_density_of_states_mass_mₑ": 3.0, "effective_density_of_conduction_states_at_300_K_per_cm3": 1.3e+20, "conduction_bottom_at": "zone-boundary point k = (0, 0.5, 1)", "distance_to_the_next_conduction_band_of_its_spin_eV": 0.0, "distance_to_the_conduction_bottom_of_the_other_spin_eV": 0.15, "hole_mass_mₑ": 0.94, "hole_masses_by_direction_mₑ": {"in the ab plane": 0.64, "along c": 13}, "hole_density_of_states_mass_mₑ": 1.5, "effective_density_of_valence_states_at_300_K_per_cm3": 4.5e+19, "valence_top_at": "Γ", "distance_to_the_next_valence_band_of_its_spin_eV": 0.0, "distance_to_the_valence_top_of_the_other_spin_eV": 0.07}, "ground_state": {"method": "r²SCAN", "program": "dft", "energy_above_hull_meV_per_atom": 10, "magnetic_order": "ferromagnetic", "kind_of_order_is_decided_in_this_method": false}, "notes_on_the_results": {"notes": ["Two bands of one spin meet at the valence top, to within 5 meV.", "The gap of these bands, 0.60 eV, is well under HSE06's, 1.07, but HSE06 can overstate the gaps of such compounds, so either may be the nearer.", "The remaining notes are on the crystal's structure and ground state.", "The magnetic order is undecided, since the lowest states are too close to rank with confidence.", "Without a U, the gap in r²SCAN of a compound with moments on an open d shell can be several times too narrow."]}, "run_times": {"this_property": ["r²SCAN single point with band energies, 6 runs (15 atoms, 128 k-points, spin-polarised): from 25 s (bands at 28 k-points) to 2.3 min (bands at 320 k-points) on 16 vCPUs (Intel Xeon), summing to 7.5 min.", "BoltzTraP2, band interpolation and Boltzmann transport (15 atoms, 10 bands, 640 irreducible k-points): 21 s on 4 vCPUs (AMD EPYC).", "Together these used 2.0 vCPU-hours."]}}